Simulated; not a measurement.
{"formula": "Ni3O(OH)4", "space_group": "P-3m1", "property": "refractive index and optical absorption", "method": {"name": "r²SCAN+U+rVV10 by independent particles, moved to HSE06's gap, without excitons, local fields, phonons or spin–orbit coupling", "program": "dft", "known_error": "We have no test on magnets, and in our tests on 54 other crystals with direct gaps over 1.2 eV, it missed the refractive index measured below the gap by 3% on average."}, "notes": ["In a magnet one shift for all transitions is crude, and those within an ion's own shell, which colour many such crystals, are missing. Local fields would lower the index and the absorption most for light polarised perpendicular to its layers. In our tests on four layered semiconductors, that index less the one within the layers was 0.2 to 0.6 too high, so a large birefringence may be half the real one, and a small one many times too small or of the wrong sign.", "The onsets share the error of HSE06's gap. In our tests on 44 magnetic insulators of 3d metals, HSE06 missed the measured gap, mostly an edge of absorption, by 0.7 eV on average, and was usually too wide.", "The remaining notes are on the crystal's structure and ground state.", "In our tests on oxides of divalent Mn or Ni, the gap in r²SCAN with a U was mostly too narrow, by up to 1.8 eV.", "r²SCAN+U+rVV10 can choose the wrong magnetic order, or give one to a crystal that really has none."], "caution": "The crystal's structure or ground state is in some doubt; see the notes after the results.", "structure": {"cell": {"a": 3.071, "c": 11.572}, "sites": [["Ni", "1a", 0, 0, 0], ["Ni", "2d", "1/3", "2/3", 0.3986], ["O", "1b", 0, 0, 0.5], ["O", "2d", "1/3", "2/3", 0.0892], ["O", "2d", "1/3", "2/3", 0.6896], ["H", "2d", "1/3", "2/3", 0.1723], ["H", "2d", "1/3", "2/3", 0.7729]], "relaxed_in": "r²SCAN+U+rVV10 (U = 2.4 eV on Ni)", "starting_structure": "a calculated one from the Open Quantum Materials Database"}, "values": {"refractive_index_at_long_wavelengths": 1.84, "electronic_permittivity": 3.4, "refractive_index_at_589_nm": 1.87, "refractive_index_at_589_nm_by_polarisation": {"across c": 1.88, "along c": 1.87}, "birefringence_at_long_wavelengths": 0.003, "birefringence_at_589_nm": 0.01, "abbe_number": 38, "onset_of_direct_absorption_at_1_per_μm_eV": 5.21, "onset_above_band_gap_eV": 0.54, "onset_of_direct_absorption_at_10_per_μm_eV": 5.59, "direct_absorption_at_589_nm_per_μm": 0, "efficiency_of_an_ideal_solar_cell_0.5_μm_thick_by_direct_absorption_percent": 0.0}, "ground_state": {"method": "r²SCAN+U+rVV10", "program": "dft", "energy_above_hull_meV_per_atom": 17, "magnetic_order": "antiferromagnetic", "kind_of_order_is_decided_in_this_method": false}, "notes_on_the_results": {"notes": ["Every transition is moved up by 1.18 eV, which makes the least direct gap 4.67 eV, as in HSE06. That is also its band gap.", "The transition across r²SCAN+U+rVV10's least direct gap is forbidden or nearly so: its Kane energy 2|p|²/m is under 0.01 eV. The first transition at that point whose mean Kane energy is 1 eV or more lies 0.65 eV higher.", "Direct absorption that is under 1 per μm, but can still matter in a thick piece, begins at the least direct gap of 4.67 eV.", "Some polarisation reaches 1 per μm at 5.18 eV, and at 5.32 eV all of them do, a spread of 0.14 eV. By axis, it is first reached at 5.18 eV across c and 5.32 eV along c.", "Up to 12 eV, the mean ε₂, smoothed by 0.1 eV, has peaks of 5.1 at 5.9 eV and 3.7 at 8.5 eV.", "The remaining notes are on the crystal's structure and ground state.", "The magnetic order is undecided, since the lowest states are too close to rank with confidence.", "The gap depends on the order: in r²SCAN+U+rVV10 and on the same k-points, another state, with a net moment of 2.0 μB per formula unit, has a gap that is 0.07 eV narrower."]}, "run_times": {"this_property": ["HSE06 single point with band energies (24 atoms, 36 k-points, bands at 3 k-points, spin-polarised): 42 s on 16 vCPUs (AMD EPYC).", "r²SCAN+U+rVV10 single point with independent-particle optics (24 atoms, 288 k-points, 170 bands, k·p interpolation between the k-points, spin-polarised): 28 s on 16 vCPUs (AMD EPYC).", "r²SCAN+U+rVV10 single point with independent-particle optics (24 atoms, 288 k-points, 1 k-point for the optics, 63 empty bands, spin-polarised): 55 s on 16 vCPUs (Intel Xeon).", "Together these used 33 vCPU-minutes."]}}